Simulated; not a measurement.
{"title": "A matched pair for the selective deposition of Ru: Ru(tmm)(CO)₃, with SiMe₃(NMe₂) as the inhibitor, on Ru(0001) and on TiO₂", "precursor": "Ru(tmm)(CO)₃ [tricarbonyl(trimethylenemethane)ruthenium]", "inhibitor": "SiMe₃(NMe₂) [(dimethylamino)trimethylsilane]", "co-reactant": "H₂ [hydrogen]", "series": ["Selective deposition: each precursor, after SiMe₃(NMe₂) [(dimethylamino)trimethylsilane], on two surfaces. The first is bare Ru(0001), and the second is amorphous TiO₂ with 4.1 OH per nm²", "Selective deposition: Ru(tmm)(CO)₃ [tricarbonyl(trimethylenemethane)ruthenium], after each inhibitor, on two surfaces. The first is bare Ru(0001), and the second is amorphous TiO₂ with 4.1 OH per nm²", "Selective deposition: Ru(tmm)(CO)₃ [tricarbonyl(trimethylenemethane)ruthenium], after SiMe₃(NMe₂) [(dimethylamino)trimethylsilane], on two surfaces. The first is bare Ru(0001), and the second is each member in turn"], "method": "Plane-wave PAW DFT, on periodic slabs. Learned potentials quenched any glass and proposed the poses and paths, and r²SCAN+rVV10 refined the lowest, so it gives the structures, bond lengths and charges. The other functionals' energies are single points on those structures, with hybrids only where the slab has a gap. A lower pose or path may exist, and only a few sorts of first reaction were searched. On a layer those were up to three sorts at what is left of the surface, and one attack on the inhibitor.", "known_errors": "Such calculations failed our test of whether they predict a measured selectivity. A kinetic rule, which we fixed beforehand, turned their energies into a call of growth on one surface, on the other, or with no selectivity. It was right for 22 of 50 published cases (44%), where always saying “no selectivity” is right for 25. Of the 25 selective cases it got 6 and had 3 backwards, and it called 9 of the other 25 selective. Where all the functionals agreed it was right for 19 of 38. On 24 further cases it got 11, as does that same guess. This tests the slabs, the energies and that rule together, and says nothing of any one energy's accuracy. The simpler comparisons of rates that are given here weren't tested themselves, and neither they nor the methods' agreement should be read as a forecast of whether or where a film grows. Each surface is one small, ideal patch, which is taken to stay as it is. A rate is that of the most reactive site that was found, however scarce, so a face with few such sites can seem as reactive as one with many. Steps, grain boundaries, dirt, later reactions, the precursor's decomposition in the gas and the growth of nuclei are left out, so a ratio of first steps' rates isn't a film's selectivity. This method's transition states missed our check against measurements: r²SCAN+rVV10 put 18 of 19, mostly of small molecules on silicon and metals, lower against the gas than experiments do, and was off by 0.38 eV on average (76% of their mean size, or 3.7 decades in a rate at 250 °C), and rev-vdW-DF2 by 0.30 eV (59%). A second check judged r²SCAN+rVV10's mean errors by pass marks that we fixed beforehand. Its measurements are mostly of small molecules, and its desorptions mostly of weakly bound ones, near 200 K. The 55 free-energy barriers to desorption from metals were 22% off, mostly too high, which passes, but is no better than guessing one value for all (rev-vdW-DF2 was 30% off, mostly too low, and misses). Without Au and Ag r²SCAN+rVV10's error is 32%, which would miss. The 31 on bare oxides and graphite were 18% off, which passes (rev-vdW-DF2 was 29% off, and misses). The 20 prefactors of desorption were 1.5 decades off, mostly too high, which only just passes, but is no better than guessing one value for all. The 16 free-energy barriers to a first reaction on metals were 26% off, mostly too low, which misses (rev-vdW-DF2 was 26% off, mostly too low, and misses). The 14 free-energy barriers to a layer's decomposition on metals were 51% off, mostly too high, which misses, and is no better than guessing one value for all (rev-vdW-DF2 was 50% off, and misses). The worst was four times too high, in a perfect layer that left its fragments no free site, and 3 more layers gave no value. The 10 chances that a precursor reacts at a collision were 4.2 decades off, too high in 8, which misses, and is no better than guessing one value for all (rev-vdW-DF2 was 4.0 decades off, too high in 8, and misses). About half of those references are our estimates from the dose that saturates a face, whereas the calculation is for its best site. The 12 chances that H₂ or CH₄ reacts at a collision with a metal were 1.6 decades off, too high in 12, which passes (rev-vdW-DF2 was 1.0 decades off, too high in 10, and passes). The 43 full layers' densities were 27% off, which misses. On metals the outcome was right for 42 of 43 molecules that react on heating, and 18 of 27 that leave whole, which misses. Another 5 of its slowest cases hadn't ended. No rate was checked for a precursor of Mo, Ru or Hf, on a native oxide, or for any precursor on a layer.", "definitions": "Energies are electronic ones, in eV, with no zero-point term. A binding energy, a top and a reaction energy count from the surface and the molecule apart, and are negative where they lie lower. A reaction's top is its highest saddle, or what stands in for one, and its products may lie higher still. Its barrier is that top above the whole molecule's bound state, as it's given. No barrier was searched between that state and the gas or a path's start, so the desorption barrier is taken as the binding's size. A reaction's values are those of the site where its path was followed, and its product may lie lower at another. A table of the fastest reaction's rates takes each method's own fastest at each temperature. But on a layer each reaction's way in from the gas was followed too, and gives the top where it's the harder step. A layer's loss counts from the intact layer, with any co-reactant apart. It's that of one of the better-held molecules, so a weaker one may go sooner, and the last ones later. A method that has no value for it is given r²SCAN+rVV10's in the fates. Those and the uptakes are a freshly dosed layer's, before any co-reactant. A star marks what is bound to the surface, and ·H a molecule or ligand that has taken up a hydrogen.", "rates": {"about": "Rates are by transition-state theory, from each named method's energies on r²SCAN+rVV10's structures, with a value for each temperature. The spread is the range of the methods' logarithms. rev-vdW-DF2 and optB88-vdW are close kin, so their agreement shows little. Gases are ideal, with their translation, rigid rotation, symmetry number and spin. Calculated vibrations are r²SCAN+rVV10's harmonic ones, of the whole molecule and of the surface's light atoms that it engages. A small imaginary one counts as real, and any under 50 cm⁻¹ is raised to that. Estimated vibrations come from a rule of ours, which turns a gas's rigid motions into soft vibrations and is fitted to calculated ones, so their prefactors are only typical ones. On 919 calculated states, most of them outside that fit, it misses the free energy's thermal part by 12% on average (about 13-fold in a rate at 280 °C), and by far more with bulky ligands, so it's shifted to match a like calculated state where there is one. For a bulky precursor that is bonded or reacting on an insulator's layer, that shift instead comes from fits of ours to how tightly its structure is held, made on about 4,000 calculated states. With each face left out in turn, they miss those states' thermal part by 5% on average (about threefold in a rate at 250 °C). They're less sure in the most crowded states, and at a top that is no saddle. On a conductor's layer the same fits are used, and are less sure, since they were made on insulators. They're corrected there by half of their mean miss on the clean face, for that precursor or else for others. Every site is taken to cover 0.2 nm², to match the calculated one, to ignore its neighbours and to trap each molecule that strikes it while it's empty. Desorption follows from that by detailed balance. “At once” marks a constant over kT/h, about 10¹³ s⁻¹, where this theory fails and no spread is given. A reaction's rate is how fast an unreacted site is converted for good, if that were its only reaction. A product can fall back until its by-product leaves, or until a further step uses it up, which is assumed to take a second. Only the time that a site spends unreacted is counted, unless a reaction's note says otherwise, so a rate can exceed that step's. A reaction with no barrier, whose product lies below the bound molecule, is taken straight from the gas, with no wait as that molecule, so its rate is an upper limit. A layer's group that leaves as a molecule counts as lost only once it's in the gas. An H atom that splits off an arriving molecule on a metal is assumed not to return. The rate includes the wait for a molecule, so it can't exceed the collisions, and methods that all reach that limit may still differ on the barrier. Tunnelling, other conformers and a weakly bound molecule's free gliding are left out, so the spread isn't the whole error. These are single steps on an ideal face, and not rates of growth.", "celsius": [150, 250, 350], "pressures_Pa": {"precursor": 10, "inhibitor": 100, "co-reactant": 100}}, "surfaces": {"Ru(0001)": {"is": "bare Ru(0001)", "work_function_eV": {"r²SCAN+rVV10": 5.15}}, "TiO₂": {"is": "amorphous TiO₂ with 4.1 OH per nm²", "note": "This is one patch of 1.5 nm² of one glass, whose sites differ from each other and from other patches'. It has a hollow about 5 Å deep. In r²SCAN+rVV10 its three water molecules gain 1.35, 1.05 and 0.44 eV in turn, so the last is too weakly bound to stay even in moist air, and the second would probably desorb in a hot, dry reactor.", "slab's_band_edges_from_the_vacuum_eV": {"r²SCAN+rVV10": {"highest_filled": -7.81, "lowest_empty": -4.6}, "HSE06-D3(BJ)": {"highest_filled": -8.55, "lowest_empty": -4.15}}}}, "precursor_on_the_clean_surfaces": {"Ru(0001)": {"doubts": ["Some of these results are doubtful; see the notes after them."], "whole_molecule": {"held_by": "10 bonds between its C and the face's Ru, 3 bonds between its Ru and the face's Ru and 1 bond between its O and the face's Ru", "shortest_distances_Å": {"its C to the face's Ru": 2.0, "its Ru to the face's Ru": 2.66, "its O to the face's Ru": 2.19}, "its_most_stretched_bond": "Ru–C, by 61%", "bader_charge_of_the_bound_molecule_e": -1.39, "binding_energy_eV": {"r²SCAN+rVV10": -4.17, "rev-vdW-DF2": -3.54, "optB88-vdW": -3.2, "spread": "0.97 eV (23%)"}, "vibrations": "calculated", "desorption": {"log10_prefactor_per_second_at_250_C": 18.9, "log10_rate_constant_per_second": {"r²SCAN+rVV10": [-32.3, -22.5, -15.8], "rev-vdW-DF2": [-24.7, -16.3, -10.7], "optB88-vdW": [-20.7, -13.1, -8.0], "spread": [11.6, 9.4, 7.8]}}}, "fastest_reaction_by_r²SCAN+rVV10_at_250_C": {"equation": "Ru(tmm)(CO)₃ → C₇H₅O₃Ru* + H*, by C–H scission", "doubts": ["Its top is the highest structure on the lowest way through all that DFT's search calculated, and may be no true saddle.", "Some of these results are doubtful; see the notes after them."], "sort": "scission of one of its C–H bonds", "lengths_at_its_top_Å": {"C–H, parting": 1.57}, "bader_charge_of_the_gas's_atoms_at_its_end_e": -1.74, "reaction_energy_eV": {"r²SCAN+rVV10": -4.55, "rev-vdW-DF2": -3.88, "optB88-vdW": -3.49, "spread": "1.06 eV (23%)"}, "vibrations": "calculated", "log10_prefactor_per_second_at_250_C": 13.1, "notes_on_the_results": {"doubts": ["An approximate top stands in for its transition state, so its rate is rough."]}}, "other_reactions": [{"equation": "Ru(tmm)(CO)₃ → Ru(tmm)(CO)₂* + CO*", "doubts": ["Some of these results are doubtful; see the notes after them."], "r²SCAN+rVV10": {"reaction_energy_eV": -4.26}, "notes_on_the_results": {"doubts": ["At 250 °C its product mostly falls back.", "Its top has no imaginary vibration among the atoms that were moved, so it's very flat, or needs more of the face to move.", "Its reaction energy is that of a lower form of the product, to which no way was calculated."]}}], "notes_on_the_results": {"doubts": ["The bound molecule has a bond far longer than in the gas (Ru–C, by 61%), so it's only loosely called whole. Its binding, and the barriers that count from it, are those of a molecule that has already opened or partly come apart."]}}, "TiO₂": {"cell": "1.46 nm², 117 atoms before the gas, 1×1 k-points and 540 eV", "whole_molecule": {"held_by": "1 hydrogen bond between its O and the face's H", "shortest_distances_Å": {"its O to the face's H": 2.29}, "bader_charge_of_the_bound_molecule_e": 0.0, "binding_energy_eV": {"r²SCAN+rVV10": -0.84, "rev-vdW-DF2": -0.67, "optB88-vdW": -0.98, "HSE06-D3(BJ)": -1.03, "ωB97M-V": -0.87, "spread": "0.36 eV (43%)"}, "vibrations": "calculated", "desorption": {"log10_prefactor_per_second_at_250_C": 17.2, "log10_rate_constant_per_second": {"r²SCAN+rVV10": [8.5, 10.2, 11.3], "rev-vdW-DF2": [10.5, 11.8, 12.6], "optB88-vdW": [6.8, 8.8, 10.1], "HSE06-D3(BJ)": [6.3, 8.4, 9.8], "ωB97M-V": [8.1, 9.9, 11.0], "spread": [4.2, 3.4, 2.8]}}}, "fastest_reaction_by_r²SCAN+rVV10_at_250_C": {"equation": "O–H* + Ru(tmm)(CO)₃ → O–Ru(CO)₃(tmm·H)*", "doubts": ["Some of these results are doubtful; see the notes after them."], "sort": "addition of the face's O–H to its tmm ligand and its Ru", "lengths_at_its_top_Å": {"O–H, parting": 0.98, "H–C, forming": 2.0, "Ru–O, forming": 2.68}, "bader_charge_of_the_gas's_atoms_at_its_end_e": 0.75, "reaction_energy_eV": {"r²SCAN+rVV10": -1.5, "rev-vdW-DF2": -1.31, "optB88-vdW": -1.67, "HSE06-D3(BJ)": -1.63, "spread": "0.36 eV (24%)"}, "vibrations": "calculated", "log10_prefactor_per_second_at_250_C": 12.4, "notes_on_the_results": {"doubts": ["Its reaction energy is that of a lower form of the product, to which no way was calculated."]}}, "other_reactions": [{"equation": "Ru(tmm)(CO)₃ → Ru(tmm)(CO)₂* + CO", "doubts": ["Some of these results are doubtful; see the notes after them."], "r²SCAN+rVV10": {"reaction_energy_with_the_by_product_in_the_gas_eV": 0.86, "the_same_with_the_product_settled_to_a_lower_form_which_the_rates_do_not_use_eV": 0.73}, "notes_on_the_results": {"doubts": ["Another proposed path, which might be lower, came to nothing in DFT."]}}]}}, "inhibitor_on_the_clean_surfaces": {"Ru(0001)": {"whole_molecule": {"held_by": "1 bond between its N and the face's Ru", "shortest_distances_Å": {"its N to the face's Ru": 2.35}, "its_most_stretched_bond": "Si–N, by 5%", "bader_charge_of_the_bound_molecule_e": 0.03, "binding_energy_eV": {"r²SCAN+rVV10": -1.45, "rev-vdW-DF2": -1.1, "optB88-vdW": -1.15, "spread": "0.35 eV (24%)"}, "vibrations": "calculated", "desorption": {"log10_prefactor_per_second_at_250_C": 18.7, "log10_rate_constant_per_second": {"r²SCAN+rVV10": [1.7, 5.0, 7.2], "rev-vdW-DF2": [5.9, 8.4, 10.0], "optB88-vdW": [5.3, 7.9, 9.6], "spread": [4.2, 3.4, 2.8]}}}, "fastest_reaction_by_r²SCAN+rVV10_at_250_C": {"equation": "SiMe₃(NMe₂) → C₅H₁₄NSi* + H*, by C–H scission", "doubts": ["Some of these results are doubtful; see the notes after them."], "sort": "scission of one of its C–H bonds", "lengths_at_its_top_Å": {"C–H, parting": 1.45}, "bader_charge_of_the_gas's_atoms_at_its_end_e": -0.6, "reaction_energy_eV": {"r²SCAN+rVV10": -2.25, "rev-vdW-DF2": -1.81, "optB88-vdW": -1.68, "spread": "0.57 eV (25%)"}, "vibrations": "calculated", "log10_prefactor_per_second_at_250_C": 12.0, "notes_on_the_results": {"doubts": ["Its reaction energy is that of a lower form of the product, to which no way was calculated."]}}, "other_reactions": [{"equation": "SiMe₃(NMe₂) → SiMe₃* + NMe₂*", "doubts": ["Some of these results are doubtful; see the notes after them."], "r²SCAN+rVV10": {"reaction_energy_eV": -2.14}, "notes_on_the_results": {"doubts": ["No path was found.", "On its path the molecule comes near its periodic image, so the values include that contact.", "Its reaction energy is that of a lower form of the product, to which no way was calculated."]}}]}, "TiO₂": {"cell": "1.46 nm², 117 atoms before the gas, 1×1 k-points and 540 eV", "whole_molecule": {"held_by": "1 bond between its N and the face's Ti", "shortest_distances_Å": {"its N to the face's Ti": 2.36}, "its_most_stretched_bond": "Si–N, by 5%", "bader_charge_of_the_bound_molecule_e": 0.12, "binding_energy_eV": {"r²SCAN+rVV10": -1.22, "rev-vdW-DF2": -0.99, "optB88-vdW": -1.27, "HSE06-D3(BJ)": -1.28, "ωB97M-V": -1.29, "spread": "0.30 eV (25%)"}, "vibrations": "calculated", "desorption": {"log10_prefactor_per_second_at_250_C": 19.1, "log10_rate_constant_per_second": {"r²SCAN+rVV10": [6.2, 8.7, 10.4], "rev-vdW-DF2": [8.9, 10.9, 12.2], "optB88-vdW": [5.7, 8.3, 10.0], "HSE06-D3(BJ)": [5.5, 8.2, 9.9], "ωB97M-V": [5.4, 8.1, 9.8], "spread": [3.5, 2.8, 2.4]}}}, "fastest_reaction_by_r²SCAN+rVV10_at_250_C": {"equation": "O–H* + SiMe₃(NMe₂) → O–SiMe₃* + HNMe₂", "sort": "exchange of its NMe₂ with the face's O–H", "lengths_at_its_top_Å": {"O–H, parting": 1.97, "H–N, forming": 1.02, "Si–O, forming": 2.14}, "reaction_energy_with_the_by_product_in_the_gas_eV": {"r²SCAN+rVV10": -1.23, "rev-vdW-DF2": -1.14, "optB88-vdW": -1.32, "HSE06-D3(BJ)": -1.38, "spread": "0.24 eV (20%)"}, "desorption_barrier_of_the_by_product_eV": {"r²SCAN+rVV10": 0.4, "rev-vdW-DF2": 0.32, "optB88-vdW": 0.45, "HSE06-D3(BJ)": 0.39, "spread": "0.13 eV (32%)"}, "vibrations": "calculated", "log10_prefactor_per_second_at_250_C": 12.7}, "other_reactions": [{"equation": "SiMe₃(NMe₂) → SiC₅H₁₅N(H)*, with what it took from the face in brackets", "r²SCAN+rVV10": {"reaction_energy_eV": -1.56}, "notes_on_the_results": {"doubts": ["No barrier was found.", "At 250 °C its product mostly falls back."]}}, {"equation": "SiMe₃(NMe₂) → SiMe₃* + NMe₂*", "doubts": ["Some of these results are doubtful; see the notes after them."], "r²SCAN+rVV10": {"reaction_energy_eV": -1.31}, "notes_on_the_results": {"doubts": ["At 250 °C its product mostly falls back.", "Its reaction energy is that of a lower form of the product, to which no way was calculated."]}}]}}, "inhibitor_layers": {"Ru(0001)": {"form": "a layer of SiC₅H₁₄N from SiMe₃(NMe₂), held by C–Ru and N–Ru bonds (SiMe₃(NMe₂) → SiC₅H₁₄N* + ½ H₂)", "molecules_in_the_cell": 3, "molecules_per_nm2": 1.9, "height_Å": 5.4, "bonds_to_the_face": {"C–Ru": {"for_each_molecule": 3.0, "mean_Å": 2.33}, "N–Ru": {"for_each_molecule": 1.0, "mean_Å": 2.34}}, "share_of_the_face_hidden_from_above": 0.8, "widest_opening_from_above_Å": 1.8, "widest_opening_with_one_missing_Å": 7.6, "energy_of_adding_the_first_eV": {"r²SCAN+rVV10": -1.65, "rev-vdW-DF2": -1.35, "optB88-vdW": -1.29, "spread": "0.36 eV (22%)"}, "loss_by_heat": {"equation": "C₅H₁₄NSi* → CH₂* + C₄H₁₂NSi*", "doubts": ["Only the scission of one of each molecule's Si–C bonds was searched. Its other bonds may part far sooner.", "Some of these results are doubtful; see the notes after them."], "reaction_energy_eV": {"r²SCAN+rVV10": -0.73, "rev-vdW-DF2": -0.68, "optB88-vdW": -0.59, "spread": "0.14 eV (19%)"}, "vibrations": "calculated and estimated", "log10_rate_of_crossing_its_top_per_molecule_per_second": {"r²SCAN+rVV10": [10.1, 10.6, 11.0], "rev-vdW-DF2": [10.3, 10.8, 11.1], "optB88-vdW": [9.4, 10.1, 10.5], "spread": [0.9, 0.7, 0.6]}, "notes_on_the_results": {"doubts": ["By r²SCAN+rVV10 at 250 °C its product mostly falls back, so its rate of crossing is an upper limit on its decomposing by this path.", "Another proposed path, which might be lower, came to nothing in DFT.", "In C₅H₁₄NSi* → CH₂* + C₄H₁₂NSi* nothing was followed to the gas. Its products were reached by no joined path, and may still lie far above their lowest places. So the molecule may decompose nearly as fast as it crosses that top.", "Its reaction energy is that of a lower form of the product, to which no way was calculated."]}}, "loss_by_H₂": {"equation": "C₅H₁₄NSi* + H₂ → SiMe₃(NMe₂) + H*", "doubts": ["Some of these results are doubtful; see the notes after them."], "reaction_energy_with_the_by_product_in_the_gas_eV": {"r²SCAN+rVV10": 0.61, "rev-vdW-DF2": 0.45, "optB88-vdW": 0.54, "spread": "0.16 eV (26%)"}, "vibrations": "calculated", "log10_rate_per_molecule_per_second": {"r²SCAN+rVV10": [-1.6, 2.5, 4.5], "rev-vdW-DF2": [1.6, 3.6, 3.9], "optB88-vdW": [2.0, 3.4, 3.5], "spread": [3.6, 1.1, 1.0]}, "notes_on_the_results": {"doubts": ["Its path passes through a minimum at -1.14 eV in r²SCAN+rVV10, and its rate includes the wait there, with another state's vibrations standing in for that minimum's.", "This is of H₂'s binding. The face has rearranged under the bound molecule, in that 2 of its Ru–C and 1 of its Ru–H bonds parted. The binding includes that, and no barrier to it was searched for.", "This is of H₂'s binding. The bound molecule has a bond far longer than in the gas (H–H, by 31%), so it's only loosely called whole.", "The layer is crowded, in that its weakest molecule gains 0.4 eV less than a lone one in r²SCAN+rVV10. Any one molecule's loss can relieve that, so a fast loss may only thin the layer."]}}}, "TiO₂": {"form": "a layer of SiC₃H₉ from SiMe₃(NMe₂), held by Si–O bonds, in place of some of the face's H (SiMe₃(NMe₂) + H* → SiC₃H₉* + C₂H₇N)", "molecules_in_the_cell": 5, "molecules_per_nm2": 3.4, "height_Å": 3.5, "bonds_to_the_face": {"Si–O": {"for_each_molecule": 1.0, "mean_Å": 1.67}}, "share_of_the_face_hidden_from_above": 0.91, "widest_opening_from_above_Å": 1.5, "widest_opening_with_one_missing_Å": 3.0, "face's_protons_left_in_the_cell": {"O–H": 1}, "energy_of_adding_the_first_eV": {"r²SCAN+rVV10": -1.23, "rev-vdW-DF2": -1.14, "optB88-vdW": -1.32, "HSE06-D3(BJ)": -1.38, "ωB97M-V": -1.24, "spread": "0.24 eV (20%)"}, "loss_by_H₂": {"equation": "C₃H₉OSi* + H₂ → C₃H₁₀OSi + H*", "reaction_energy_with_the_by_product_in_the_gas_eV": {"r²SCAN+rVV10": 2.17, "rev-vdW-DF2": 2.12, "optB88-vdW": 2.36, "HSE06-D3(BJ)": 2.15, "ωB97M-V": 2.05, "spread": "0.31 eV (14%)"}, "vibrations": "calculated", "log10_rate_per_molecule_per_second": {"r²SCAN+rVV10": [-17.5, -12.8, -9.9], "rev-vdW-DF2": [-17.3, -13.2, -10.4], "optB88-vdW": [-19.7, -14.3, -10.9], "HSE06-D3(BJ)": [-17.2, -12.7, -10.0], "ωB97M-V": [-17.1, -13.2, -10.5], "spread": [2.6, 1.6, 1.0]}}}}, "precursor_on_a_full_layer": {"Ru(0001)": {"note": "These take the layer as given, though r²SCAN+rVV10 doesn't show it to stay at 150 or 250 or 350 °C.", "cell": "1.57 nm², with 163 atoms in the slab and its layer, 2×2 k-points and a cutoff of 540 eV", "not_searched": ["No attack on the inhibitor was searched, since none of the usual sorts suits it and this precursor."], "whole_molecule": {"held_by": "no bond or hydrogen bond, going by distances", "shortest_distances_Å": {"its O to an inhibitor's H": 2.4}, "height_of_its_Ru_above_the_undisturbed_layer's_highest_heavy_atom_Å": 2.3, "bader_charge_of_the_bound_molecule_e": -0.02, "binding_energy_eV": {"r²SCAN+rVV10": -0.45, "rev-vdW-DF2": -0.33, "optB88-vdW": -0.55, "spread": "0.22 eV (49%)"}, "vibrations": "estimated", "desorption": {"log10_rate_constant_per_second": {"r²SCAN+rVV10": ["at once", "at once", "at once"], "rev-vdW-DF2": ["at once", "at once", "at once"], "optB88-vdW": [12.3, "at once", "at once"]}}}, "notes_on_the_results": {"doubts": ["The whole precursor binds more strongly once it has entered between the inhibitors, which is listed as a reaction."]}}, "TiO₂": {"cell": "1.46 nm², with 177 atoms in the slab and its layer, 1×1 k-points and a cutoff of 540 eV", "not_searched": ["The layer leaves no site for addition of the face's O–H to its tmm ligand and its Ru.", "No attack on the inhibitor was searched, since none of the usual sorts suits it and this precursor."], "whole_molecule": {"held_by": "no bond or hydrogen bond, going by distances", "shortest_distances_Å": {"its H to an inhibitor's H": 2.23}, "height_of_its_Ru_above_the_undisturbed_layer's_highest_heavy_atom_Å": 1.4, "bader_charge_of_the_bound_molecule_e": -0.01, "binding_energy_eV": {"r²SCAN+rVV10": -0.54, "rev-vdW-DF2": -0.5, "optB88-vdW": -0.74, "HSE06-D3(BJ)": -0.59, "ωB97M-V": -0.6, "spread": "0.24 eV (44%)"}, "vibrations": "estimated", "desorption": {"log10_rate_constant_per_second": {"r²SCAN+rVV10": [12.5, "at once", "at once"], "rev-vdW-DF2": ["at once", "at once", "at once"], "optB88-vdW": [10.1, 11.6, 12.5], "HSE06-D3(BJ)": [11.8, 12.9, "at once"], "ωB97M-V": [11.7, 12.9, "at once"]}}}, "fastest_reaction_by_r²SCAN+rVV10_at_250_C": {"equation": "Ru(tmm)(CO)₃ → Ru(tmm)(CO)₂* + CO", "doubts": ["Its by-product was started where a simple model of dispersion holds it well, so it may bind more strongly elsewhere on the surface."], "sort": "loss of its CO to the gas", "lengths_at_its_top_Å": {"Ru–C, parting": 2.91, "Ru–O, forming": 4.39}, "desorption_barrier_of_the_by_product_eV": {"rev-vdW-DF2": 0.12, "optB88-vdW": 0.17, "HSE06-D3(BJ)": 0.15, "ωB97M-V": 0.14}, "vibrations": "estimated", "log10_prefactor_per_second_at_250_C": 12.8}}}, "precursor_on_a_layer_with_one_molecule_missing": {"Ru(0001)": {"note": "These take the layer as given, though r²SCAN+rVV10 doesn't show it to stay at 150 or 250 or 350 °C.", "cell": "1.57 nm², with 142 atoms in the slab and its layer, 2×2 k-points and a cutoff of 540 eV", "not_searched": ["No further reaction was searched, since in the learned potential the precursor reacts freely with the face itself."], "whole_molecule": {"held_by": "bonding of its C to the face's Ru, bonding of its Ru to the face's Ru and bonding of its O to the face's Ru", "shortest_distances_Å": {"its Ru to the face's Ru": 2.62, "its C to the face's Ru": 1.95}, "height_of_its_Ru_above_the_undisturbed_layer's_highest_heavy_atom_Å": -2.3, "bader_charge_of_the_bound_molecule_e": -1.38, "binding_energy_eV": {"r²SCAN+rVV10": -3.9, "rev-vdW-DF2": -3.33, "optB88-vdW": -3.19, "spread": "0.71 eV (18%)"}, "vibrations": "estimated", "desorption": {"log10_prefactor_per_second_at_250_C": 19.0, "log10_rate_constant_per_second": {"r²SCAN+rVV10": [-27.3, -18.4, -12.4], "rev-vdW-DF2": [-20.4, -12.9, -7.8], "optB88-vdW": [-18.8, -11.6, -6.7], "spread": [8.5, 6.8, 5.7]}}}, "fastest_reaction_by_r²SCAN+rVV10_at_250_C": {"equation": "Ru(tmm)(CO)₃ → Ru(tmm)(CO)₂* + CO*", "doubts": ["Some of these results are doubtful; see the notes after them."], "sort": "scission of its Ru–CO bond", "vibrations": "estimated", "notes_on_the_results": {"doubts": ["Its energy rises all the way to its products, with no transition state. By r²SCAN+rVV10 at 250 °C its product mostly falls back, so its rate rests on the assumed further step, and would be higher if that is quicker, as when its parts move apart on the metal or one of them desorbs."]}}}, "TiO₂": {"cell": "1.46 nm², with 165 atoms in the slab and its layer, 1×1 k-points and a cutoff of 540 eV", "not_searched": ["No attack on the inhibitor was searched, since none of the usual sorts suits it and this precursor."], "whole_molecule": {"held_by": "no bond or hydrogen bond, going by distances", "shortest_distances_Å": {"its Ru to the face's H": 2.89}, "height_of_its_Ru_above_the_undisturbed_layer's_highest_heavy_atom_Å": 0.5, "bader_charge_of_the_bound_molecule_e": 0.01, "binding_energy_eV": {"r²SCAN+rVV10": -0.61, "rev-vdW-DF2": -0.52, "optB88-vdW": -0.76, "HSE06-D3(BJ)": -0.67, "ωB97M-V": -0.66, "spread": "0.24 eV (39%)"}, "vibrations": "estimated", "desorption": {"log10_prefactor_per_second_at_250_C": 17.6, "log10_rate_constant_per_second": {"r²SCAN+rVV10": [11.7, 12.8, "at once"], "rev-vdW-DF2": [12.7, "at once", "at once"], "optB88-vdW": [9.8, 11.3, 12.3], "HSE06-D3(BJ)": [10.9, 12.2, 13.0], "ωB97M-V": [11.0, 12.3, "at once"], "spread": [2.9, null, null]}}}, "fastest_reaction_by_r²SCAN+rVV10_at_250_C": {"equation": "O–H* + Ru(tmm)(CO)₃ → O–Ru(CO)₃(tmm·H)*", "doubts": ["Some of these results are doubtful; see the notes after them."], "sort": "addition of the face's O–H to its tmm ligand and its Ru", "lengths_at_its_top_Å": {"O–H, parting": 1.11, "H–C, forming": 1.53, "Ru–O, forming": 2.21}, "vibrations": "calculated and estimated", "log10_prefactor_per_second_at_250_C": 11.3, "notes_on_the_results": {"doubts": ["By r²SCAN+rVV10 at 250 °C its product mostly falls back, so its rate rests on the assumed further step, and would be higher if that is quicker."]}}, "other_reactions": [{"equation": "Ru(tmm)(CO)₃ → Ru(tmm)(CO)₂* + CO", "r²SCAN+rVV10": {"reaction_energy_with_the_by_product_in_the_gas_eV": 0.88}}]}}, "comparison": {"about": "These are calculated steps on ideal slabs, and no forecast of whether or where a film grows, even where the methods agree. A rule that we built on such steps called 22 of 50 published cases of selective deposition rightly (44%), where always saying “no selectivity” gets 25. What follows comes from the same states as the rates above. The precursor's uptake is how often an empty site gains it for at least a second. Where the bound molecule stays that long, every collision is assumed to count, less any that a calculated saddle before that state turns back. Otherwise it's the collisions times the chance of its likeliest reaction that leaves its central atom there. It has a range where a product can fall back or carry that atom off, or where the whole molecule, if it ignored its neighbours, would fill most sites but leaves within a second, as the further step that uses that state up takes a second or no time. Where r²SCAN+rVV10 has a by-product leave within that second, its calculated exit is the further step, and gives no range. By our own criterion the inhibitor stays where a lone molecule takes the layer's form within 100 s at 100 Pa, and then can't return to the gas within a second. A form that loses an H to a metal, or an acidic one to a bare metallic nitride's N or a metal's adsorbed O (whose hop to the metal is assumed), stays instead unless it's over 0.2 eV uphill in free energy, with that H adsorbed or gone as H₂ at 0.1 Pa, and always where we lack the H's energy. The layer is then taken to be complete, unless heat removes one of its molecules, or takes one over the top of a scission on a metal (other than a β hydrogen's), within a second, which may only thin it, and the precursor then has no rate. Nor has it where a form that wouldn't last crosses such a top, or loses one of two fragments other than H, sooner than it returns to the gas. Otherwise, where no form stays the surface is taken to be clean, though a few molecules may still break there, and where only another form does, whose layer wasn't calculated, the precursor has no rate. A layer is full by our own cut-off on what a further molecule gains, and a missing molecule's site is as it was before the inhibitor came. Further bonds, cross-links and reactions of a molecule's leftover ligands are left out, and only a few sorts of loss were searched. A form that has given off a by-product is assumed not to return, though on a hydroxylated oxide it might, by taking a neighbouring OH's proton.", "the_inhibitor's_fate": {"Ru(0001)": {"note": "These leave out a possible way of decomposing, which wasn't searched.", "r²SCAN+rVV10": ["thins or decomposes", "thins or decomposes", "thins or decomposes"], "rev-vdW-DF2": ["thins or decomposes", "thins or decomposes", "thins or decomposes"], "optB88-vdW": ["thins or decomposes", "thins or decomposes", "thins or decomposes"]}, "TiO₂": {"note": "These leave out its decomposition, which has no calculated rate.", "r²SCAN+rVV10": ["stays", "stays", "stays"], "rev-vdW-DF2": ["stays", "stays", "stays"], "optB88-vdW": ["stays", "stays", "stays"], "HSE06-D3(BJ)": ["stays", "stays", "stays"]}}, "log10_of_the_precursor's_uptake_on_Ru(0001)_over_that_on_TiO₂": {"without the inhibitor": {"r²SCAN+rVV10": [9.1, 8.3, 7.8], "rev-vdW-DF2": [9.9, 8.9, 8.8], "optB88-vdW": [6.9, 6.5, 6.3], "spread": [3.0, 2.4, 2.5]}}, "at_250_C": {"the inhibitor": "By r²SCAN+rVV10, on Ru(0001) the inhibitor thins or decomposes, and on TiO₂ it stays. On Ru(0001) heat breaks up a better-held molecule of the layer in very roughly 10^-11 s (C₅H₁₄NSi* → CH₂* + C₄H₁₂NSi*, -0.7 eV), though its fragments may rejoin. What that leaves can differ from the calculated gap. On Ru(0001) H₂ removes a better-held molecule of the layer in about 10^-3 s (C₅H₁₄NSi* + H₂ → SiMe₃(NMe₂) + H*, +0.6 eV), which may only thin it, as it's crowded. What that leaves can differ from the calculated gap. On TiO₂ no rate is given for the layer's loss by heat.", "without the inhibitor": "By r²SCAN+rVV10, on Ru(0001) the precursor binds by 4.2 eV and stays, and is assumed to be taken up at every collision, which is an upper limit, as any barrier on its way in is left out. On Ru(0001) its bound state already has a bond far longer than in the gas, and so is partly reacted. On TiO₂ the precursor is taken up by reacting (O–H* + Ru(tmm)(CO)₃ → O–Ru(CO)₃(tmm·H)*), at about 10^-4 s⁻¹. Its calculated uptake is at least tenfold faster on Ru(0001) by all 3 methods."}}, "run_times": {"about": "Measured hours of all the calculations that this pair draws on, most of which other records share. A card is a GPU.", "programs": ["dft", "dft", "PET-MAD-S 1.6.0", "dft-python", "simple-dftd3 1.7"], "r²SCAN+rVV10": {"core_hours": 1879.85}, "rev-vdW-DF2": {"core_hours": 171.66}, "optB88-vdW": {"core_hours": 185.63}, "HSE06-D3(BJ)": {"core_hours": 18.44, "card_hours": 0.29}, "ωB97M-V": {"core_hours": 89.16, "card_hours": 0.52}, "searches, and other runs": {"core_hours": 728.12, "card_hours": 0.28}}}